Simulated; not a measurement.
{"formula": "TiV5Ru6", "space_group": "Immm", "property": "magnetic moments under pressure", "method": {"name": "r²SCAN, from cells of slightly less and more volume with the shape and atoms relaxed, at 0 K", "program": "dft", "known_error": "In our tests of r²SCAN on three strongly magnetic metals, the net moment's fall with pressure was within 12% of the measured one in two of them, but three times too small in YFe₂, and in 29 crystals whose d ln m/d ln V was 1 or more, another meta-GGA found no magnetic order in half, and typically differed by a factor of two in the rest."}, "notes": ["The remaining notes are on the crystal's structure and ground state.", "r²SCAN can give a metal moments that are too large, or that the real one lacks, and can choose the wrong order."], "caution": "Some of these results are doubtful; see the notes after them.", "structure": {"cell": {"a": 4.242, "b": 6.013, "c": 12.783}, "sites": [["Ti", "2a", 0, 0, 0], ["V", "2d", 0.5, 0, 0.5], ["V", "4i", 0, 0, 0.332], ["V", "4j", 0.5, 0, 0.1711], ["Ru", "4h", 0, 0.2497, 0.5], ["Ru", "8l", 0, 0.2499, 0.1645]], "relaxed_in": "r²SCAN", "starting_structure": "a calculated one from the Alexandria database"}, "values": {"log_moment_slope_with_log_volume": 3.47, "hydrostatic_bulk_modulus_GPa": 247}, "ground_state": {"method": "r²SCAN", "program": "dft", "energy_above_hull_meV_per_atom": 25, "magnetic_order": "ferromagnetic", "kind_of_order_is_decided_in_this_method": false}, "notes_on_the_results": {"notes": ["With 2% less and more volume (steps of 0.02 in ln V), and the shape and atoms relaxed, in the same magnetic order, the pressure changes by +5.17 and −4.71 GPa, which is a bulk modulus of 247 GPa. Each 1% of volume changes a by 0.34%, b by 0.33% and c by 0.33%.", "The integral of the spin density's size, which is 0.50 μB per atom, changes by −6.76% when squeezed and by +7.12% when stretched, so d ln m/d ln V is 3.47. The net moment changes by −0.141 and +0.128 μB per formula unit.", "Its elastic constants didn't settle whether the structure is mechanically stable, and these results are for it with its symmetry kept.", "The remaining notes are on the crystal's structure and ground state.", "The magnetic order is undecided, since the lowest states are too close to rank with confidence."]}, "run_times": {"this_property": ["r²SCAN relaxation in a fixed cell, 8 runs (12 atoms, 540 k-points, spin-polarised): from 30 s (4 steps) to 2.0 min (5 steps) on 16 vCPUs, summing to 9.6 min."]}}